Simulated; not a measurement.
{"step": "Si–H + HF → Si–F + H₂", "site": "a dangling bond on Si, backed by two Si and one Ge", "place": "0.8 Å into the Si₀.₅Ge₀.₅ from interface 2, strained Si₀.₅Ge₀.₅(001) under SiO₂", "stack": "SiO₂ on strained Si₀.₅Ge₀.₅(001)", "series": ["a molecule that takes the H off one passivated site (at H110, a dangling bond on Si, backed by two Si and one Ge) in a stack of SiO₂ on strained Si₀.₅Ge₀.₅(001), by the molecule", "the step X–H + HF → X–F + H₂ (X is the site's own atom), at the dangling bonds in a stack of SiO₂ on strained Si₀.₅Ge₀.₅(001)", "X–H + HF → X–F + H₂ (X is the site's own atom), at the dangling bond that H110 leaves in a stack of SiO₂ on Si(001) (model 3), and in stacks of the same bonding, by the channel's share of Ge"], "model": "The clean cell has 208 atoms and is 10.9 × 10.9 Å in the plane. It repeats 18 Å of Si₀.₅Ge₀.₅ and 12 Å of amorphous SiO₂, with no vacuum. In the plane the Si₀.₅Ge₀.₅ has r²SCAN's lattice constant of Si (a = 5.444 Å). The alloy is ordered, but its atoms that bond to the film's anions are all Si, and so are those that bear H. Its band edges are those of a 16-atom cell, which in r²SCAN lay within 0.06 eV (about 10% of the gap) of the mean of six random 64-atom ones. The film is one small, fully bonded network of about 2.2 g/cm³, which stands in for the glass. The channel's atoms with one, two and three bonds to O number 2, 5 and 2 at interface 1, and 2, 5 and 0 at interface 2. The cell has the bonds of a model of SiO₂ on Si(001). That is one of 48 networks that were annealed by switching bonds under a model of springs, with six H atoms on chosen sorts of site. The learned potential PET-MAD relaxed the lowest, and r²SCAN chose among eight for a low energy, a clean gap, a small field in the channel and a usual density. The cell was aged until 47 anneals and pushes with PET-MAD proposed nothing that r²SCAN put 0.01 eV lower. r²SCAN then relaxed its atoms and its period. A real interface has many local structures, and this is only one. The disorder of so small a cell leaves a built-in field of about 0.5 V/nm in the film, in HSE06, which shifts its levels with depth.", "method": "Plane-wave PAW DFT in our DFT code, with waves that fade out about a cutoff of 510 eV and end at 561, the one k-point (¼, ¼, ¼) and 0.01 eV of Gaussian smearing. A model of springs sketched routes for this step, with its possible partners and the sides from which they meet. A learned potential followed those, and proposed 2 routes. The meta-GGA r²SCAN took a single point at each one's top, and relaxed the ends of each, with all atoms free in a fixed lattice. It ran a climbing-image nudged elastic band of five inner images on 2 of them, and the one with about the lowest top is given, with a preference for the named bonds and for low ends. The screened hybrid HSE06 then relaxed that route's ends and band again. The values in the double range-separated hybrid HISS are single points on HSE06's structures. The values in r²SCAN+rVV10 and the GGA RPBE are single points on r²SCAN's structures. The periodic images of each stage's fitted dipole are removed by this study's own model of layered dielectrics. Every functional's start, top and end were solved with a search for lower electronic states. This is one step at one site of one model, and another mechanism can be lower. The energies have no vibrations, tunnelling or temperature.", "known_errors": "Against 10 measured activation energies of H₂'s reaction with dangling bonds and of the H's loss, with zero-point terms, HSE06 was 0.35 eV off on average (16% of their size). That missed our marks, but beat predicting no change between like cases. The others' mean misses were: HISS 0.36 eV (17%), r²SCAN 0.39 eV (18%). At the Si and Ge of a channel, its barriers counted from H₂ in the gas were on average 0.33 eV too low (21%), and its energies to free an H atom 0.48 eV too high (18%). Some of the measured barriers count from H₂ dissolved in the oxide, which could move that first error by 0.1 eV (6%) either way. Those are all in Si, SiGe, SiC or SiO₂, and no other material's, passivant's or step's energy was checked. In 162 cases drawn at random, a wider search from another seed found a top over 0.1 eV lower in r²SCAN for 11, by up to 1.05 eV (65% of its barrier). In 124 cases, VASP's r²SCAN barrier on the same structures differed by 0.01 eV on average (0.9%). A site alone was relaxed once from the clean stack's structure, with no search for lower forms. ", "notes": ["In r²SCAN another route's start, with the reactants placed otherwise, lies 0.06 eV under this one's, so the barrier from there is that much higher."], "conventions": "The reaction energy is the end's less the start's. Each is this route's own local minimum, with the reactants or the products side by side, and their lowest form can lie well under it. Atoms keep their numbers in the clean stack, but for added ones and the site's own H, which follow those, and z runs across the layers. Each near atom is given in one periodic image, so a bond may cross the cell's edge. An IAO charge is an atom's charge in our DFT code's intrinsic atomic orbitals.", "bonds_in_HSE06": {"broken": ["Si7–H209", "F210–H211"], "formed": ["Si7–F210", "H209–H211"]}, "barrier_eV": {"HSE06": 1.49, "HISS": 1.64, "r²SCAN": 1.4, "r²SCAN+rVV10": 1.4, "RPBE": 1.27}, "reverse_barrier_eV": {"HSE06": 1.74, "HISS": 1.92, "r²SCAN": 1.74, "r²SCAN+rVV10": 1.73, "RPBE": 1.56}, "reaction_energy_eV": {"HSE06": -0.25, "HISS": -0.28, "r²SCAN": -0.34, "r²SCAN+rVV10": -0.34, "RPBE": -0.28}, "eV over the neutral passivated site alone and HF in the gas": {"start": {"HSE06": 0.16, "HISS": 0.1, "r²SCAN": -0.03, "r²SCAN+rVV10": -0.19, "RPBE": 0.51}, "top": {"HSE06": 1.65, "HISS": 1.74, "r²SCAN": 1.37, "r²SCAN+rVV10": 1.21, "RPBE": 1.78}, "end": {"HSE06": -0.09, "HISS": -0.18, "r²SCAN": -0.37, "r²SCAN+rVV10": -0.52, "RPBE": 0.22}}, "eV over the neutral passivated site alone and H₂ in the gas": {"start": {"HSE06": 0.88, "HISS": 0.87, "r²SCAN": 0.91, "r²SCAN+rVV10": 0.8, "RPBE": 1.18}, "top": {"HSE06": 2.36, "HISS": 2.5, "r²SCAN": 2.31, "r²SCAN+rVV10": 2.2, "RPBE": 2.45}, "end": {"HSE06": 0.62, "HISS": 0.58, "r²SCAN": 0.57, "r²SCAN+rVV10": 0.47, "RPBE": 0.89}}, "reaction_energy_between_the_separated_parts_eV": {"HSE06": -0.72, "HISS": -0.76, "r²SCAN": -0.94, "r²SCAN+rVV10": -0.99, "RPBE": -0.67}, "agreement_of_the_functionals": {"spread_of_the_barrier": "0.37 eV, or 25% of HSE06's barrier", "all_give_the_reaction_energy_one_sign": true}, "paths": {"HSE06": {"distance_along_it_angstrom": [0.0, 1.66, 3.45, 5.28, 7.1, 8.41, 9.59], "uncorrected_energy_eV": [0.0, 0.09, 0.55, 1.48, -0.18, -0.21, -0.26], "lengths_angstrom": {"Si7–H209": [1.48, 1.47, 1.47, 1.65, 2.33, 2.6, 2.43], "Si7–F210": [4.26, 3.28, 2.94, 2.01, 1.62, 1.62, 1.61], "H209–H211": [2.85, 2.41, 1.84, 1.0, 0.74, 0.74, 0.75], "F210–H211": [0.94, 0.94, 0.92, 1.16, 2.19, 2.72, 2.34]}}, "r²SCAN": {"distance_along_it_angstrom": [0.0, 1.52, 3.19, 4.64, 6.25, 7.42, 8.88], "uncorrected_energy_eV": [0.0, 0.06, 0.31, 0.59, 1.4, -0.01, -0.34], "lengths_angstrom": {"Si7–H209": [1.48, 1.47, 1.46, 1.48, 1.65, 2.18, 2.44], "Si7–F210": [4.32, 3.36, 2.96, 2.95, 2.04, 1.64, 1.62], "H209–H211": [2.86, 2.47, 2.42, 1.38, 1.0, 0.74, 0.74], "F210–H211": [0.95, 0.95, 0.94, 0.94, 1.17, 1.98, 2.35]}}}, "hydrogen's_vibrations_in_r²SCAN": {"moving_atoms_with_all_others_held": ["H209", "H211"], "harmonic_modes_per_cm": {"start": [564, 611, 662, 800, 2198, 3423], "top": ["862i", 452, 1043, 1209, 1725, 1900], "end": [278, 320, 456, 610, 770, 4348]}, "zero_point_energy_to_add_eV": {"barrier": {"H": -0.12, "D": -0.085}, "reverse_barrier": {"H": -0.028, "D": -0.02}, "reaction_energy": {"H": -0.091, "D": -0.065}}}, "rates": {"about": "Estimates as (kT/h) exp(−barrier/kT), with any zero-point term above, and with no entropy or tunnelling. They are for atoms that already lie as at that end, so the supply of a reactant isn't in them. A barrier under 0.15 eV has none, nor has a path with no top between its ends, or an end that is held or that lies over a dip. The isotope ratio is from the harmonic partition functions of the modes above. An error of 0.1 eV is a factor of 18 at 125 °C, and of 6 at 400 °C.", "forward at 125 °C": {"log10_per_second": {"HSE06": -4.4, "HISS": -6.3, "r²SCAN": -3.3, "r²SCAN+rVV10": -3.3, "RPBE": -1.6}, "spread_in_decades": 4.7, "rate_over_that_with_D_for_every_moving_H": 3.3}, "forward at 400 °C": {"log10_per_second": {"HSE06": 2.9, "HISS": 1.8, "r²SCAN": 3.6, "r²SCAN+rVV10": 3.6, "RPBE": 4.5}, "spread_in_decades": 2.7, "rate_over_that_with_D_for_every_moving_H": 2.3}, "reverse at 125 °C": {"log10_per_second": {"HSE06": -8.8, "HISS": -11.0, "r²SCAN": -8.8, "r²SCAN+rVV10": -8.6, "RPBE": -6.5}, "spread_in_decades": 4.5, "rate_over_that_with_D_for_every_moving_H": 2.2}, "reverse at 400 °C": {"log10_per_second": {"HSE06": 0.3, "HISS": -1.0, "r²SCAN": 0.3, "r²SCAN+rVV10": 0.4, "RPBE": 1.7}, "spread_in_decades": 2.7, "rate_over_that_with_D_for_every_moving_H": 2.0}}, "electrons_in_HSE06": {"gap of Si₀.₅Ge₀.₅, eV": 0.74, "start": {"iao_charges": {"H209": -0.07, "F210": -0.52, "H211": 0.45, "Si7": 0.11}}, "top": {"iao_charges": {"H209": -0.13, "F210": -0.51, "H211": 0.34, "Si7": 0.39}}, "end": {"iao_charges": {"H209": -0.04, "F210": -0.53, "H211": 0.07, "Si7": 0.63}}}, "ends_in_HSE06": {"start": [{"atom": "H209", "bonds_angstrom": {"Si7": 1.48}}, {"atom": "F210", "bonds_angstrom": {"H211": 0.941}}, {"atom": "H211", "bonds_angstrom": {"F210": 0.941}}, {"atom": "Si7", "bonds_angstrom": {"H209": 1.48, "Si16": 2.369, "Ge15": 2.39, "Si8": 2.409}, "bond_angles_degrees": [104.4, 105.8, 107.7, 109.8, 112.2, 116.4]}], "end": [{"atom": "H209", "bonds_angstrom": {"H211": 0.746}}, {"atom": "F210", "bonds_angstrom": {"Si7": 1.613}}, {"atom": "H211", "bonds_angstrom": {"H209": 0.746}}, {"atom": "Si7", "bonds_angstrom": {"F210": 1.613, "Ge15": 2.356, "Si16": 2.386, "Si8": 2.418}, "bond_angles_degrees": [101.8, 106.9, 108.8, 109.2, 110.2, 119.5]}]}, "near_atoms_in_HSE06_angstrom": {"start": {"H211": [1.53, 1.46, -1.1], "H209": [-0.37, -0.09, 0.33], "F210": [1.6, 1.18, -2.0], "Si7": [-0.09, 0.13, 1.77], "O186": [-0.57, -1.99, -1.22], "O146": [2.03, -1.41, -1.28], "O185": [1.8, 2.38, 0.18], "Si128": [-2.15, -1.91, -0.95], "Si8": [1.56, 1.89, 1.78], "Si116": [0.81, -2.18, -2.04], "O175": [-2.41, -1.98, 0.66], "O167": [-2.78, -0.52, -1.5], "O159": [-0.43, 0.95, -3.54], "O170": [-1.26, 2.78, -1.62], "Si16": [0.71, -1.73, 2.99], "Ge15": [-1.98, 1.01, 2.93], "Si139": [3.33, -1.88, -0.45], "O194": [0.59, -1.52, -3.5], "O156": [2.8, -2.95, 0.63], "Si140": [-1.37, 2.19, -3.14], "O160": [4.13, -0.68, 0.28], "Si6": [1.85, -3.45, 1.85], "Si118": [0.4, -0.16, -4.36], "Si129": [2.89, 3.46, -0.43], "Ge11": [3.44, 1.0, 2.98], "O199": [3.9, 2.69, -1.42], "Ge24": [2.11, -0.43, 4.43], "Si23": [-0.73, 2.33, 4.48], "O176": [1.82, 0.44, -4.76], "Si3": [4.98, -0.15, 1.58], "O189": [2.16, 4.71, -1.15], "O195": [4.06, 1.35, -3.76]}, "top, those over 0.1 Å from the start": {"H211": [0.0, 0.0, 0.0], "H209": [0.69, -0.54, 0.5], "F210": [-0.92, 0.7, 0.1], "O146": [2.08, -1.36, -1.42], "O159": [-0.22, 0.99, -3.38], "O156": [2.69, -2.84, 0.6], "O199": [3.8, 2.56, -1.5], "O195": [4.08, 1.26, -3.78]}, "end, those over 0.1 Å from the start": {"H211": [1.71, -0.1, 0.11], "H209": [1.93, -0.3, 0.8], "F210": [-0.61, 0.16, 0.31], "Si7": [-0.19, 0.25, 1.87], "O186": [-0.45, -2.04, -1.21], "O146": [2.19, -1.44, -1.53], "O185": [1.72, 2.41, 0.23], "Si128": [-2.04, -1.92, -0.94], "Si8": [1.51, 1.97, 1.82], "Si116": [0.88, -2.23, -2.11], "O159": [-0.22, 0.97, -3.37], "Ge15": [-2.07, 1.08, 3.02], "O156": [2.67, -2.83, 0.59], "Si140": [-1.28, 2.16, -3.1], "O160": [4.25, -0.72, 0.19], "Si129": [2.85, 3.36, -0.45], "O199": [3.78, 2.48, -1.44], "O195": [4.11, 1.26, -3.77]}}, "other_routes_in_r²SCAN": ["Its top lies 0.05 eV over the given one's."], "run_times": ["r²SCAN relaxation in our DFT code (208 atoms): 57 s on 16 vCPUs (AMD EPYC).", "r²SCAN single point with a search for lower states in our DFT code, 5 runs (208 to 210 atoms): 113 to 281 s each on 16 vCPUs (AMD EPYC, AMD EPYC 9R45, Intel Xeon).", "sketches of the reaction's routes from a model of springs: 5 s on 2 vCPUs (AMD EPYC).", "searches for saddles and their ends with a learned potential, and not DFT (210 atoms): 76 s on one shared H100.", "r²SCAN single point in our DFT code, 2 runs (210 atoms): 52 to 85 s each on 16 vCPUs (AMD EPYC, Intel Xeon).", "r²SCAN relaxation of a reaction's end in our DFT code, 5 runs (208 to 210 atoms): 78 to 188 s each on 16 vCPUs (AMD EPYC, AMD EPYC 9755, Intel Xeon).", "r²SCAN elastic band in our DFT code, 2 runs (210 atoms): 1,026 to 1,326 s each on 16 vCPUs (AMD EPYC, Intel Xeon).", "HSE06 relaxation in our DFT code (208 atoms): 292 s on 16 vCPUs (AMD EPYC).", "HSE06 single point with a search for lower states in our DFT code (208 atoms): 31 s on one H200.", "HSE06 relaxation of a reaction's end in our DFT code, 2 runs (210 atoms): 305 to 372 s each on 16 vCPUs (AMD EPYC 9R45, Intel Xeon).", "HSE06 elastic band in our DFT code (210 atoms): 5,304 s on 32 vCPUs (AMD EPYC 9755).", "HSE06 single point with a search for lower states in our DFT code, 4 runs (208 to 210 atoms): 33 to 35 s each on one H100.", "HSE06 relaxation of a reaction's end in our DFT code (208 atoms): 14 s on one H100.", "HISS single point with a search for lower states in our DFT code, 5 runs (208 to 210 atoms): 48 to 64 s each on one H100.", "RPBE single point with a search for lower states in our DFT code, 5 runs (208 to 210 atoms): 84 to 151 s each on 16 vCPUs (AMD EPYC, Intel Xeon).", "r²SCAN+rVV10 single point with a search for lower states in our DFT code, 5 runs (208 to 210 atoms): 103 to 399 s each on 16 vCPUs (AMD EPYC, AMD EPYC 9755, Intel Xeon).", "r²SCAN displacements of hydrogen in our DFT code, 3 runs (210 atoms): 400 to 737 s each on 16 vCPUs (Intel Xeon)."]}